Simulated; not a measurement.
{"formula": "Pd4AuTe", "space_group": "Cmmm", "property": "Bader charges", "method": {"name": "r²SCAN, with Bader's analysis of the density", "program": "our DFT code", "known_error": "In our tests on over 100 crystals, our DFT code's and VASP's mean charges of an element differed by 0.01 e in the median, and by about 0.3 e at most, in perchlorates, where our DFT code's match a calculation with all the electrons."}, "notes": ["A Bader charge is not an oxidation state: in a salt it's usually smaller, and in an alloy it also counts how the atoms share the space.", "Our own script averages the atoms' charges, and gives any maximum of the density on a bond between two like atoms of a non-metal or metalloid to those atoms.", "Electrons between the atoms, as in an electride, count as an atom's unless the density has a maximum there.", "The values leave out spin–orbit coupling."], "values": {"mean_charges_e": {"Pd": -0.05, "Au": -0.16, "Te": 0.38}, "mean_basin_volumes_Å3": {"Pd": 15.8, "Au": 17.8, "Te": 18.9}}, "structure": {"cell": {"a": 4.827, "b": 8.595, "c": 4.816}, "sites": [["Pd", "4i", 0, 0.3353, 0], ["Pd", "4j", 0, 0.163, 0.5], ["Au", "2a", 0, 0, 0], ["Te", "2c", 0.5, 0, 0.5]], "relaxed_in": "r²SCAN", "starting_structure": "a calculated one from the Alexandria database"}, "ground_state": {"method": "r²SCAN", "program": "our DFT code", "energy_above_hull_meV_per_atom": 51, "magnetic_order": "none"}, "notes_on_the_results": {"notes": ["The remaining notes are on the crystal's structure and ground state.", "The crystal's relaxation began in space group C2/m with 6 atoms in the primitive cell, and ended within 0.03 Å of the higher symmetry of space group Cmmm."]}, "run_times": {"this_property": ["Our DFT code, r²SCAN single point with Bader charges (6 atoms, 800 k-points): 40 s on 4 vCPUs (AMD EPYC)."]}}